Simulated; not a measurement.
{"formula": "CdUF6", "space_group": "Fm-3m", "property": "orbital make-up of the electronic states", "method": {"name": "r²SCAN+U (U = 1 eV on uranium), with Löwdin's projections of the states", "program": "dft", "known_error": "We haven't tested it with a U on an f shell, and without a U another choice of orbitals often changes a share by 10 to 60% of itself, and typically moves a centre by 0.1 eV, or by 0.3 for an early metal's d and 0.7 for a metal's p."}, "notes": ["The DFT code projects the states on free atoms' orbitals, made orthogonal by Löwdin's method, and our own script averages over energy, so counts and shares are approximate.", "A shell's centre is the mean energy of the middle 80% of its filled states, over all its element's atoms, and its marks are the means around their 10% and 90% points. Its count includes its share of the bonds, so a formally empty shell has one too.", "What a shell has below the lowest energy that is counted, as in the 2s bands of N, O and F, is left out, so its count can be short.", "In our tests against measurement (in arXiv:1505.05245 and arXiv:2007.11150), r²SCAN put the d states of Zn and Cd 1.6 to 3.2 eV too high.", "Energies are from the valence-band top, and states are counted down to −12 eV, or −17 for Cd 4d. A shell may have gaps between its marks, so its centre is a mean and needn't be a level. Weight in a distant band can pull a mark far out, and the centre too.", "The U lowers the filled states of the shell that it acts on and raises the empty ones, so these figures depend on its size.", "In reality the 5f states of U are much changed by spin–orbit coupling and by correlation, which are left out, so their figures are only a rough guide.", "The shares of the highest filled and the lowest empty state are means over any states that are degenerate with them. Those within 0.3 eV can differ, since a flatter band nearby can outweigh that state.", "The rest of the states lies in shells that aren't named, such as most elements' outer s, or in no orbital, as between the atoms. Most metals' empty p shells aren't projected on, so their neighbours' counts and shares take in part of that weight.", "The d shell of U is wide enough to take in part of the neighbours' states, so its weight in the filled states can be too high.", "The remaining notes are on the crystal's structure and ground state.", "The ground state's moments on uranium are the spins alone, without the orbital moments that spin–orbit coupling brings. The real moments on uranium, and their order, may be quite different, or they may vanish.", "In our tests on UO₂, CeO₂ and CeF₃, the gap in r²SCAN+U was about 1 to 3 eV too narrow (against the measured gaps in Chen and Kaltsoyannis, J. Phys. Chem. C 126, 11426, 2022; Lukens et al., Chemical Science, 2023; and Itoh et al., Journal of Luminescence, 2009).", "With spin–orbit coupling a gap in r²SCAN+U is usually too narrow, so it needn't be nearer the real one than the gap without.", "r²SCAN+U can choose the wrong magnetic order, or give one to a crystal that really has none."], "caution": "The crystal's structure or ground state is in some doubt; see the notes after the results.", "structure": {"cell": {"a": 8.816}, "sites": [["Cd", "4a", 0, 0, 0], ["U", "4b", 0.5, 0.5, 0.5], ["F", "24e", 0.252, 0, 0]], "relaxed_in": "r²SCAN+U (U = 1 eV on uranium)", "starting_structure": "a calculated one, made by putting other elements into a structure from the Materials Project or the Crystallography Open Database and relaxing it with the learned potential PET-OMat"}, "values": {"filled_shells": {"Cd 4d": {"electrons_per_atom": 9.9, "centre_eV": -7.61, "lower_mark_eV": -8.4, "upper_mark_eV": -4.8}, "U 6d": {"electrons_per_atom": 1.1, "centre_eV": -5.42, "lower_mark_eV": -7.0, "upper_mark_eV": -4.9}, "U 5f": {"electrons_per_atom": 2.6, "centre_eV": -1.2, "lower_mark_eV": -5.0, "upper_mark_eV": 0.0}, "F 2p": {"electrons_per_atom": 5.5, "centre_eV": -4.88, "lower_mark_eV": -6.6, "upper_mark_eV": -4.1}}, "shares_within_0.3_eV_of_the_valence_band_top_percent": {"U 5f": 93, "F 2p": 6, "the rest": 1}, "shares_within_0.3_eV_of_the_conduction_band_bottom_percent": {"U 5f": 89, "F 2p": 7, "the rest": 4}, "shares_of_the_highest_filled_state_percent": {"U 5f": 91, "F 2p": 8, "the rest": 1}, "shares_of_the_lowest_empty_state_percent": {"U 5f": 87, "F 2p": 4, "the rest": 10}, "other_spins_edge_below_the_valence_band_top_eV": 3.33, "other_spins_edge_above_the_conduction_band_bottom_eV": 0.82, "top_and_bottom_have_opposite_spins": false}, "ground_state": {"method": "r²SCAN+U", "program": "dft", "energy_above_hull_meV_per_atom": 89, "magnetic_order": "ferromagnetic", "kind_of_order_is_decided_in_this_method": false}, "notes_on_the_results": {"notes": ["The remaining notes are on the crystal's structure and ground state.", "The crystal lies 89 meV per atom above another structure of this formula, one from our own calculations in space group P2_1/m.", "The magnetic order is undecided, since the lowest states are too close to rank with confidence.", "The gap depends on the order: in r²SCAN+U and on the same k-points, another state, with opposed spins and no net moment, has a gap that is 0.07 eV wider.", "An order of the f orbitals strains the crystal by up to 1.8% and shifts atoms by up to 0.02 Å, which is averaged out in the structure that is given.", "The electrons with a U may settle in several states, and this is the lowest that a search found in this cell. An order of f orbitals can distort a crystal far more here than it really does."]}, "run_times": {"this_property": ["r²SCAN+U single point with density of states (8 atoms, 5×5×5 k-mesh, 11×11×11 k-mesh for the density of states, spin-polarised): 18 s on 16 vCPUs (AMD EPYC)."]}}